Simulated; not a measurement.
{"formula": "LiAgAt2", "space_group": "P3m1", "property": "refractive index and optical absorption", "method": {"name": "r²SCAN+rVV10 by independent particles, moved to HSE06's gap, without excitons, local fields, phonons or spin–orbit coupling", "program": "dft", "known_error": "In our tests on 54 crystals with direct gaps over 1.2 eV, it missed the refractive index measured below the gap by 3% on average, while Abbe numbers were about a quarter too high, and absorption near the edge was often only half the measured."}, "notes": ["If p, d or f levels of At form a band edge, spin–orbit coupling mixes them, which can shrink the spread between polarisations.", "The onsets share the error of HSE06's gap. We have no test against measurement on compounds of Po or At, and in our tests on 56 of Tl, Pb or Bi, HSE06 without spin–orbit coupling missed the measured gap by 0.5 eV on average, and was usually too wide.", "The remaining notes are on the crystal's structure and ground state.", "Nearly all the compounds of At from which the hull is built are copies of like elements' compounds, so a missing competing phase is likelier than usual.", "Spin–orbit coupling, left out unless a result names it, is strong in At. In our r²SCAN tests it raised four astatides' formation energies by 0.2 eV per At atom, lowered KAtF₄'s by as much, and narrowed the astatides' gaps by up to 0.9 eV.", "The gap in r²SCAN+rVV10 is typically 20 to 30% too narrow, by our tests.", "With spin–orbit coupling a gap in r²SCAN+rVV10 is usually too narrow, so it needn't be nearer the real one than the gap without."], "caution": "Some of these results are doubtful; see the notes after them.", "structure": {"cell": {"a": 4.705, "c": 7.609}, "sites": [["Li", "1a", 0, 0, 0], ["Ag", "1b", "1/3", "2/3", 0.4891], ["At", "1a", 0, 0, 0.6249], ["At", "1b", "1/3", "2/3", 0.1079]], "relaxed_in": "r²SCAN+rVV10", "starting_structure": "a guess, made by putting other elements into another crystal's structure, with its cell estimated from like compounds, by learned potentials and a fit to DFT's volumes"}, "values": {"refractive_index_at_long_wavelengths": 2.12, "electronic_permittivity": 4.51, "refractive_index_at_589_nm": 2.28, "refractive_index_at_589_nm_by_polarisation": {"across c": 2.3, "along c": 2.25}, "birefringence_at_long_wavelengths": 0.005, "birefringence_at_589_nm": 0.048, "abbe_number": null, "onset_of_direct_absorption_at_1_per_μm_eV": 2.32, "onset_above_band_gap_eV": 0.03, "onset_of_direct_absorption_at_10_per_μm_eV": 3.46, "direct_absorption_at_589_nm_per_μm": 0, "efficiency_of_an_ideal_solar_cell_0.5_μm_thick_by_direct_absorption_percent": 15.5}, "ground_state": {"method": "r²SCAN+rVV10", "program": "dft", "energy_above_hull_meV_per_atom": 40, "magnetic_order": "none"}, "notes_on_the_results": {"notes": ["Every transition is moved up by 0.57 eV, which makes the least direct gap 2.28 eV, as in HSE06. That is also its band gap.", "The transition across r²SCAN+rVV10's least direct gap, at Γ, is allowed: its Kane energy 2|p|²/m is 5.34 eV, as a mean over polarisations (8.0 across c and 0.00 along c). That is summed over the 2 transitions within about 0.03 eV of the lowest.", "Some polarisation reaches 1 per μm at 2.30 eV, and at 2.55 eV all of them do, a spread of 0.25 eV. By axis, it is first reached at 2.30 eV across c and 2.55 eV along c.", "Up to 9 eV, the mean ε₂, smoothed by 0.1 eV, has peaks of 5.1 at 4.9 eV, 7.6 at 6.7 eV and 8.7 at 7.7 eV.", "The mean index rises by 0.1555 from 656 to 486 nm, for an Abbe number of 8.2, which doesn't count, since the crystal absorbs at or near those wavelengths.", "Sunlight (AM1.5G) offers 9.2 mA/cm² above the band gap of 2.28 eV, of which a film 500 nm thick on a mirror, with no reflection at its front, absorbs 8.5. With only the radiative loss of a perfect absorber with that gap, a film's efficiency would be 15.5%.", "Spin–orbit coupling, which is left out, narrows the least direct gap by 0.84 eV, and may move the onsets by as much. The absorption at 589 nm could then be much stronger. A solar cell's efficiency could be far from this one."]}, "run_times": {"this_property": ["HSE06 single point with band energies (4 atoms, 75 k-points, bands at 1 k-point): 10 s on 16 vCPUs (AMD EPYC).", "r²SCAN+rVV10 single point with independent-particle optics, 2 runs (4 atoms, 144 k-points): 22 s (1 k-point for the optics, 10 empty bands) and 9.3 min (26 empty bands, k·p interpolation between the k-points) on 4 vCPUs (Intel Xeon).", "Together these used 41 vCPU-minutes."]}}